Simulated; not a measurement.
{"formula": "SrGaAlS4", "space_group": "P4/nbm", "property": "point defect", "of": {"defect": "Al on Ga's site"}, "method": {"name": "r²SCAN supercell at one k-point, searched from several starting structures in PBEsol, corrected for its size, and set against HSE06's band edges", "program": "VASP 6.6.1, with our DFT code for the band edges and the permittivity, and pydefect 0.10.1 for the correction", "known_error": "This sort of defect wasn't checked systematically, but donors' levels deeper than 0.1 eV were 0.4 eV from measured ones on average, and anion vacancies' 0.6 eV, and localised holes were up to 0.8 eV too deep; formation energies were 0.5 eV off for Schottky and Frenkel pairs, nearly all in halides, and a like calculation of neutral oxygen vacancies was 0.8 eV off."}, "notes": ["Charges from +2 to −2 were calculated, in a supercell of 56 atoms whose images lie 11.9 Å apart. There, at one mean-value k-point, away from Γ, VASP relaxed 13 defect structures with PBEsol, and then, with r²SCAN, the best at each charge that the defect held. A relaxation stops, often at its first step in the second functional, once it is predicted to gain under 4 meV more in the first or 8 meV in the second, and that gain is counted. One that runs out of steps may have up to 50 meV left. The size correction (after Kumagai and Oba) uses a static permittivity of 7.9 to 9.5 by axis.", "The remaining notes are on the crystal's structure and ground state.", "The gap in r²SCAN is typically 20 to 30% too narrow, by our tests."], "caution": "Some of these results are doubtful; see the notes after them.", "values": {"host_band_gap_eV": 3.74, "stable_charges": [1, 0], "transition_levels": [{"charges": "+1/0", "above_valence_band_eV": 0.08, "below_conduction_band_eV": 3.67, "kind": "hole localised at the defect"}], "formation_energy_with_fermi_level_at_valence_band_top_eV": {"+1": -0.13, "0": -0.06}, "formation_energy_with_fermi_level_in_mid_gap_eV": -0.06, "growth_for_these_energies": {"favours_the_defect": "most", "chemical_potentials_from_elements_at_0_K_eV": {"Al": -3.16, "Ga": -2.03}, "in_equilibrium_with": ["the phases into which the crystal would decompose, in its place", "solid SrAl₂S₄ from the Materials Project", "solid SrGa₂S₄ from the Materials Project"]}, "unpaired_electrons": {"+1": 1, "0": 0}}, "structure": {"origin_choice": 2, "cell": {"a": 7.487, "c": 5.948}, "sites": [["Sr", "2a", 0.25, 0.25, 0], ["Ga", "2d", 0.75, 0.25, 0.5], ["Al", "2c", 0.75, 0.25, 0], ["S", "8m", 0.0873, 0.9127, 0.2445]], "relaxed_in": "r²SCAN", "starting_structure": "a calculated one, made by putting other elements into a structure from the Materials Project or the Crystallography Open Database and relaxing it with the learned potential PET-OMat"}, "ground_state": {"method": "r²SCAN", "program": "our DFT code", "energy_above_hull_meV_per_atom": 21, "magnetic_order": "none"}, "notes_on_the_results": {"notes": ["Aligned by the mean electrostatic potential, HSE06's valence-band top lies 0.42 eV below r²SCAN's, and its conduction-band bottom 0.22 eV above r²SCAN's, whose gap is 3.11 eV with the supercell's settings. Unless it is said below, a deep level stays put while those edges move, so its depth changes by that edge's shift.", "At the level (+1/0) the hole is localised on a pair of S that were 3.42 Å apart. Its energy is taken from the orbital that it empties, in the distorted cell with that orbital filled, since r²SCAN would spread it out, and moves with the valence-band top from r²SCAN to HSE06.", "At a charge of 0, it has 4 S at 2.27 Å, where Ga had 4 S at 2.30 Å. At a charge of +1 the defect has the localised hole. It is shared by two S, which close from 3.42 to 3.11 Å and hold 40% of its orbital each.", "These energies put the crystal 21 meV per atom above its competing phases of other formulas, which is within the functional's error, so it is taken as level with them, which narrows the chemical potentials' range or fixes them.", "These further numbers aren't settled. The distortion that traps the hole costs 0.85 eV, so that its light would peak at 2.82 eV.", "With the Fermi level at the valence-band top, the formation energy is 1.21 eV at a charge of +2. By these runs that charge is never stable, and in a larger cell the defect may not keep it.", "With the Fermi level less than 0.13 eV above the valence-band top its energy is below zero, so it would form until it had pushed the Fermi level back. When neutral it costs about nothing, so it mixes freely with the host.", "The level (+1/0) lies so near the valence-band top that the charge +1 may not be stable. An electron that might trap itself beside it wasn't sought. Only the nearest neighbours are listed, so longer bonds may be left out. HSE06 often makes so wide a gap too narrow, by a few tenths of an eV or, in the widest, by over 2 eV, so levels may lie further from one edge or both than is given, and one just inside the true gap may be missed. The edges' error also passes into the formation energies of charged states, and of those with a shallow or localised carrier."]}, "run_times": {"this_property": ["Our DFT code, r²SCAN single point (14 atoms, 36 k-points): 10 s on 4 vCPUs (AMD EPYC).", "Our DFT code, HSE06 single point with band energies (14 atoms, 16 k-points, bands at 2 k-points): 41 s on 16 vCPUs (AMD EPYC).", "Our DFT code, r²SCAN single point with band energies (14 atoms, 54 k-points, bands at 4 k-points): 9 s on 4 vCPUs (AMD EPYC).", "Our DFT code, r²SCAN DFPT Γ-point phonons, permittivity and Born charges with their ground state (14 atoms, 36 k-points, further k-points of its own for the field's response): 23 s on 16 vCPUs (AMD EPYC).", "pydefect, finite-size charge corrections, 16 runs: 2 to 4 s each on 4 vCPUs (Intel Xeon), summing to 37 s.", "Its runs, timed or not, include those on the perfect crystal, and any on an element, but not those behind its hull of competing phases."]}}